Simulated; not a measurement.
{"formula": "SiAs2", "space_group": "Pbam", "property": "Bader charges", "method": {"name": "r²SCAN+rVV10, with Bader's analysis of the density", "program": "our DFT code", "known_error": "In our tests on over 100 crystals, our DFT code's and VASP's mean charges of an element differed by 0.01 e in the median, and by about 0.3 e at most, in perchlorates, where our DFT code's match a calculation with all the electrons."}, "notes": ["Sites are numbered by element in the order of the structure's list, and are given only where an element's atoms differ by 0.05 e or more.", "A Bader charge is not an oxidation state: in a salt it's usually smaller, and in an alloy it also counts how the atoms share the space.", "Our own script averages the atoms' charges, and gives any maximum of the density on a bond between two like atoms of a non-metal or metalloid to those atoms.", "The remaining notes are on the crystal's structure and ground state.", "The gap in r²SCAN+rVV10 is typically 20 to 30% too narrow, by our tests."], "structure": {"cell": {"a": 10.171, "b": 15.047, "c": 3.65}, "sites": [["Si", "4g", 0.0918, 0.1462, 0], ["Si", "4h", 0.1897, 0.7641, 0.5], ["As", "4g", 0.1671, 0.2942, 0], ["As", "4g", 0.2277, 0.5449, 0], ["As", "4h", 0.0472, 0.8896, 0.5], ["As", "4h", 0.0983, 0.6141, 0.5]], "relaxed_in": "r²SCAN+rVV10", "starting_structure": "a calculated one from the Materials Project"}, "values": {"mean_charges_e": {"Si": 1.06, "As": -0.53}, "charges_of_unlike_sites_e": {"Si1": 1.14, "Si2": 0.98, "As1": -0.82, "As2": -0.23, "As3": -0.89, "As4": -0.18}, "mean_basin_volumes_Å3": {"Si": 14.1, "As": 27.9}}, "ground_state": {"method": "r²SCAN+rVV10", "program": "our DFT code", "energy_above_hull_meV_per_atom": 0, "magnetic_order": "none"}, "run_times": {"this_property": ["Our DFT code, r²SCAN+rVV10 single point with Bader charges (24 atoms, 72 k-points): 26 s on 16 vCPUs (AMD EPYC)."]}}